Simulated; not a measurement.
{"formula": "TiNbPd4", "space_group": "Pmmm", "property": "orbital make-up of the electronic states", "method": {"name": "r²SCAN, with Löwdin's projections of the states", "program": "our DFT code", "known_error": "In our tests on 61 crystals, our DFT code and VASP agreed within 0.05 eV on a centre and 1 point on a share nine times in ten, but another choice of orbitals often changes a share by 10 to 60% of itself, and typically moves a centre by 0.1 eV, or by 0.3 for an early metal's d and 0.7 for a metal's p."}, "notes": ["Our DFT code projects the states on free atoms' orbitals, made orthogonal by Löwdin's method, and our own script averages over energy, so counts and shares are approximate.", "A shell's centre is the mean energy of the middle 80% of its filled states, over all its element's atoms, and its marks are the means around their 10% and 90% points. Its count includes its share of the bonds, so a formally empty shell has one too.", "Energies are from the Fermi level, and states are counted down to −12 eV, or −17 for Ti 3d and Nb 4d. A shell may have gaps between its marks, so its centre is a mean and needn't be a level. Weight in a distant band can pull a mark far out, and the centre too.", "Densities of states are of both spins, and are converged to about 5%, except beside narrow peaks and in dips. Those at the Fermi level are averaged over about 0.1 eV, so beside a steep edge they take in its tail.", "The rest of the states lies in shells that aren't named, such as most elements' outer s, or in no orbital, as between the atoms. Most metals' empty p shells aren't projected on, so their neighbours' counts and shares take in part of that weight."], "values": {"filled_shells": {"Ti 3d": {"electrons_per_atom": 2.7, "centre_eV": -2.03, "lower_mark_eV": -4.7, "upper_mark_eV": -0.2}, "Nb 4d": {"electrons_per_atom": 4.1, "centre_eV": -2.56, "lower_mark_eV": -5.2, "upper_mark_eV": -0.3}, "Pd 4d": {"electrons_per_atom": 9.2, "centre_eV": -3.36, "lower_mark_eV": -5.0, "upper_mark_eV": -1.5}}, "states_at_the_fermi_level_per_eV_per_atom": 0.67, "mean_states_per_eV_per_atom_in_ranges_from_the_fermi_level": {"−1.5 to 0 eV": 0.83, "−0.3 to 0 eV": 0.74, "0 to 0.3 eV": 0.58, "0 to 1.5 eV": 0.6}, "shares_at_the_fermi_level_percent": {"Nb 4d": 31, "Ti 3d": 29, "Pd 4d": 24, "the rest": 16}, "states_at_the_fermi_level_per_eV_per_atom_of_its_element": {"Ti 3d": 1.17, "Nb 4d": 1.27, "Pd 4d": 0.24}}, "structure": {"cell": {"a": 2.902, "b": 3.744, "c": 8.482}, "sites": [["Ti", "1a", 0, 0, 0], ["Nb", "1h", 0.5, 0.5, 0.5], ["Pd", "2q", 0, 0, 0.3337], ["Pd", "2t", 0.5, 0.5, 0.1609]], "relaxed_in": "r²SCAN", "starting_structure": "a calculated one from the Alexandria database"}, "ground_state": {"method": "r²SCAN", "program": "our DFT code", "energy_above_hull_meV_per_atom": 26, "magnetic_order": "none"}, "notes_on_the_results": {"notes": ["Within 1.5 eV of the Fermi level the density of states, per eV and atom and averaged over about 0.1 eV, is highest (1.51) at the lower end of that range. Within 1.5 eV of the Fermi level it is lowest (0.53) at +1.05 eV."]}, "run_times": {"this_property": ["Our DFT code, r²SCAN single point with density of states (6 atoms, 600 k-points, 3,312-point k-mesh for the density of states): 18 s on 16 vCPUs (AMD EPYC)."]}}